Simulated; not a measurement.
{"formula": "Y5Ru4Ga", "space_group": "P4/mmm", "property": "plasma frequency and Fermi velocity", "method": {"name": "r²SCAN", "program": "The DFT code and BoltzTraP2 26.3.1", "known_error": "In our tests on 28 metals, its plasma frequencies missed the measured ones by 13% in the median and were mostly too high, most of all in the magnets Fe and FeSn, at 1.7 and 2.6 times the measured."}, "notes": ["BoltzTraP2 interpolated the bands from 1740 irreducible k-points. The sums over the Fermi surface are at 300 K, without spin–orbit coupling. The plasma frequency is Drude's, unscreened. All electrons are taken to have one mean free path λ, which isn't calculated. Correlations that make electrons heavier are left out."], "structure": {"cell": {"a": 3.428, "c": 17.21}, "sites": [["Y", "1a", 0, 0, 0], ["Y", "2g", 0, 0, 0.1953], ["Y", "2g", 0, 0, 0.3891], ["Ru", "2h", 0.5, 0.5, 0.0989], ["Ru", "2h", 0.5, 0.5, 0.2968], ["Ga", "1d", 0.5, 0.5, 0.5]], "relaxed_in": "r²SCAN", "starting_structure": "a calculated one from the Alexandria database"}, "values": {"plasma_frequency_eV": 5.6, "rms_fermi_velocity_1e5_m_per_s": 6.55, "resistivity_times_mean_free_path_1e-16_ohm_m2": 10.6, "lowest_plasma_frequency_eV": 4.66, "highest_plasma_frequency_eV": 6.02, "resistivity_times_mean_free_path_along_best_axis_1e-16_ohm_m2": 9.25, "resistivity_times_mean_free_path_along_worst_axis_1e-16_ohm_m2": 15.2}, "ground_state": {"method": "r²SCAN", "program": "dft", "energy_above_hull_meV_per_atom": 38, "magnetic_order": "none"}, "notes_on_the_results": {"notes": ["The plasma frequency is 6.02 eV in the ab plane and 4.66 along c, with a root mean square of 5.60. On their own k-mesh, these sums have 0.57 states per eV and atom at the Fermi level.", "The resistivity times λ is 9.25 × 10⁻¹⁶ Ω m² in the ab plane and 15.2 along c, with a harmonic mean of 10.6."]}, "run_times": {"this_property": ["r²SCAN single point with band energies (10 atoms, 256 k-points, bands at 56 k-points): 18 s on 4 vCPUs (AMD EPYC).", "r²SCAN single point with band energies, 9 runs (10 atoms, 256 k-points): from 9 s (bands at 126 k-points) to 23 s (bands at 870 k-points) on 16 vCPUs (AMD EPYC), summing to 2.4 min.", "BoltzTraP2, band interpolation and Boltzmann transport, 5 runs (10 atoms, 8 bands): from 8 s (275 irreducible k-points) to 28 s (1,740 irreducible k-points) on 4 vCPUs (AMD EPYC), summing to 67 s.", "Together these used 44 vCPU-minutes."]}}